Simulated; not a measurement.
{"formula": "Cs4BaV6O18", "space_group": "R3c", "property": "band gap", "method": {"name": "HSE06, without phonons or spin–orbit coupling, but for the values that name the coupling", "program": "dft"}, "notes": ["Coordinates of k are in the reciprocal axes of the conventional cell."], "structure": {"cell": {"a": 13.991, "c": 19.894}, "sites": [["Cs", "6a", 0, 0, 0], ["Cs", "18b", 0.0098, 0.4145, 0.0062], ["Ba", "6a", 0, 0, 0.2309], ["V", "18b", 0.0569, 0.2426, 0.1417], ["V", "18b", 0.1284, 0.4047, 0.5329], ["O", "18b", 0.0077, 0.3364, 0.8241], ["O", "18b", 0.031, 0.5155, 0.7395], ["O", "18b", 0.0283, 0.2078, 0.9229], ["O", "18b", 0.099, 0.5473, 0.3762], ["O", "18b", 0.1532, 0.0386, 0.1248], ["O", "18b", 0.1892, 0.0839, 0.8118]], "relaxed_in": "r²SCAN", "starting_structure": "a calculated one from the Materials Project"}, "values": {"band_gap_eV": 4.65, "gap_type": "direct", "valence_top_at": "Γ", "conduction_bottom_at": "Γ", "least_direct_gap_eV": 4.65, "band_gap_with_spin_orbit_eV": 4.64}, "ground_state": {"method": "r²SCAN", "program": "dft", "energy_above_hull_meV_per_atom": 0, "band_gap_eV": 3.45, "magnetic_order": "none"}, "notes_on_the_results": {"notes": ["The valence bands are as high at the zone-boundary point k = (0.5, 0, 0.5), to within 0.01 eV.", "The gap with spin–orbit coupling is HSE06's, less the 0.01 eV that the coupling takes from the gap in r²SCAN on this structure."], "on_the_method": {"known_error": "In our tests on 35 oxides of early transition metals to which it gave over 4 eV, HSE06's gap was always wider than the measured one, mostly an edge of absorption, by 1.0 eV on average."}}, "run_times": {"this_property": ["HSE06 single point with band energies (58 atoms, 9 k-points, bands at 3 k-points): 92 s on 32 vCPUs (AMD EPYC).", "r²SCAN+SOC single point with band energies (58 atoms, 3×3×3 k-mesh, with a search for the band edges over many further k-points): 6.5 min on 16 vCPUs (AMD EPYC).", "Together these used 2.6 vCPU-hours.", "Of these, the runs added for a study of the band edges with spin–orbit coupling (methods run: r²SCAN+SOC) used 1.7 vCPU-hours.", "A calculation may also rest on runs that weren't added for it."]}}